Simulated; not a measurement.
{"formula": "Ba2CeYO6", "space_group": "P2_1/c", "property": "orbital make-up of the electronic states", "method": {"name": "r²SCAN, with Löwdin's projections of the states", "program": "our DFT code", "known_error": "In our tests on 61 crystals, our DFT code and VASP agreed within 0.05 eV on a centre and 1 point on a share nine times in ten, but another choice of orbitals often changes a share by 10 to 60% of itself, and typically moves a centre by 0.1 eV, or by 0.3 for an early metal's d and 0.7 for a metal's p."}, "notes": ["Our DFT code projects the states on free atoms' orbitals, made orthogonal by Löwdin's method, and our own script averages over energy, so counts and shares are approximate.", "A shell's centre is the mean energy of the middle 80% of its filled states, over all its element's atoms, and its marks are the means around their 10% and 90% points. Its count includes its share of the bonds, so a formally empty shell has one too.", "What a shell has below the lowest energy that is counted, as in the 2s bands of N, O and F, is left out, so its count can be short.", "Energies are from the Fermi level, and states are counted down to −12 eV, or −17 for Ba 5p. A shell may have gaps between its marks, so its centre is a mean and needn't be a level. Weight in a distant band can pull a mark far out, and the centre too.", "Densities of states are of both spins, and are converged to about 5%, except beside narrow peaks and in dips. Those at the Fermi level are averaged over about 0.1 eV, so beside a steep edge they take in its tail.", "The rest of the states lies in shells that aren't named, such as most elements' outer s, or in no orbital, as between the atoms. Most metals' empty p shells aren't projected on, so their neighbours' counts and shares take in part of that weight.", "The empty d shell of Ba is projected on for the shares, and not for the counts.", "The d shells of Ba, Ce and Y are wide enough to take in part of the neighbours' states, so their weight in the filled states and at the Fermi level can be too high.", "These states are calculated without spin–orbit coupling, which would split Ba 5p and Ce 4f.", "The remaining notes are on the crystal's structure and ground state.", "r²SCAN leaves the 4f electron of trivalent Ce at the Fermi level, which can make an insulator a metal. A partly filled 4f shell has several states in r²SCAN, and a calculation can end in one that is up to 0.1 eV per atom above the lowest.", "Without a U, r²SCAN can turn an insulating oxide or halide with moments into a metal.", "r²SCAN can give a metal moments that are too large, or that the real one lacks, and can choose the wrong order."], "caution": "The crystal's structure or ground state is in some doubt; see the notes after the results.", "values": {"filled_shells": {"Ba 5p": {"electrons_per_atom": 5.9, "centre_eV": -10.57, "lower_mark_eV": -10.7, "upper_mark_eV": -10.0}, "Ce 5d": {"electrons_per_atom": 1.6, "centre_eV": -2.19, "lower_mark_eV": -4.2, "upper_mark_eV": -1.4}, "Ce 4f": {"electrons_per_atom": 0.9, "centre_eV": -0.96, "lower_mark_eV": -1.7, "upper_mark_eV": -0.3}, "Y 4d": {"electrons_per_atom": 1.3, "centre_eV": -1.92, "lower_mark_eV": -4.0, "upper_mark_eV": -1.0}, "O 2p": {"electrons_per_atom": 4.9, "centre_eV": -1.3, "lower_mark_eV": -2.5, "upper_mark_eV": -0.4}}, "states_at_the_fermi_level_per_eV_per_atom": 0.52, "mean_states_per_eV_per_atom_in_ranges_from_the_fermi_level": {"−1.5 to 0 eV": 1.35, "−0.3 to 0 eV": 0.71, "0 to 0.3 eV": 0.33, "0 to 1.5 eV": 0.066}, "shares_at_the_fermi_level_percent": {"O 2p": 84, "Ce 4f": 7, "Ba 5d": 1, "Y 4d": 1, "the rest": 7}, "states_at_the_fermi_level_per_eV_per_atom_of_its_element": {"Ba 5d": 0.034, "Ce 5d": 0.012, "Ce 4f": 0.36, "Y 4d": 0.029, "O 2p": 0.74}}, "structure": {"cell": {"a": 6.217, "b": 6.186, "c": 10.733, "beta": 125.43}, "sites": [["Ba", "4e", 0.2434, 0.0183, 0.7505], ["Ce", "2a", 0, 0, 0], ["Y", "2d", 0.5, 0, 0.5], ["O", "4e", 0.1859, 0.2297, 0.4589], ["O", "4e", 0.2299, 0.7262, 0.4594], ["O", "4e", 0.3227, 0.014, 0.2484]], "relaxed_in": "r²SCAN", "starting_structure": "a calculated one from the Alexandria database"}, "ground_state": {"method": "r²SCAN", "program": "our DFT code", "energy_above_hull_meV_per_atom": 83, "magnetic_order": "ferromagnetic", "kind_of_order_is_decided_in_this_method": false}, "notes_on_the_results": {"notes": ["Within 1.5 eV of the Fermi level the density of states, per eV and atom and averaged over about 0.1 eV, is highest (1.66) at −0.85 eV. It stays above half of that from −2.12 to −0.23 eV, which reaches beyond those 1.5 eV. Within 1.5 eV of the Fermi level it is lowest (0.000) at +1.45 eV.", "The remaining notes are on the crystal's structure and ground state.", "The magnetic order is undecided, since the lowest states are too close to rank with confidence."]}, "run_times": {"this_property": ["Our DFT code, r²SCAN single point with density of states, 2 runs (20 atoms, 144 k-points, 968-point k-mesh for the density of states, spin-polarised): 4.3 to 6.3 min each on 16 vCPUs (Intel Xeon).", "Of these, the runs added for the analysis of the shells (methods run: r²SCAN) used 1.7 vCPU-hours.", "Of these, the runs added for the analysis of the Fermi level (methods run: r²SCAN) used 68 vCPU-minutes.", "A calculation may also rest on runs that weren't added for it."]}}